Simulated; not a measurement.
{"material": "amorphous Zn₁O₀.₈₆N₀.₁ on Si", "family": "amorphous insulators on silicon, germanium and other cubic channels", "design": {"channel": "Si", "host": "Zn", "guest": null, "share": 0.5, "nitrogen": 0.1}, "what": "one periodic stack of amorphous Zn₁O₀.₈₆N₀.₁ and Si(001), with two interfaces", "formula": "Zn82N10O83Si88", "method": "A stack is periodic, with two abrupt interfaces on Si(001), and has no native oxide, interlayer, hydrogen or fixed charge. The insulator has just enough extra anions to take the electrons of the faces' cut bonds. The insulator was melted and quenched between the faces by the learned potential PET-MAD, with every mass set to 25 u, under restraints that keep the channel whole, its back bonds free of anions, the anions apart and the film unpolarised. Then r²SCAN relaxed it for up to about eight steps at one k-point, with the channel's inner planes held, and lined up the two sides by the potentials at their atoms. The insulator's edges are medians over 6 cells of the glass alone, which PET-MAD quenched and r²SCAN relaxed. They are from PBE0 with 1/ε∞ of exact exchange, in one snapshot of PET-MAD's zero-point and 300 K vibrations. The channel's edges are HSE06's at r²SCAN's lattice, with the valence edge raised as spin–orbit coupling raises r²SCAN's. The code is our DFT code, but for the channel's lattice and spin–orbit shift and the glass's ε∞, which are VASP's.", "check_against_measurements": {"summary": "This method failed its check, against internal photoemission from one group on 12 channels and photoemission from seven groups on silicon. Between channels, a change in the insulator's conduction edge over the channel's valence edge was 0.68 eV off (root mean square), where 0.5 was allowed and predicting no change gives 0.70. A change of insulator was 0.69 eV off for electrons, against 0.64, and 0.87 for holes, against 0.92. Without silica, both were about twice as far off as predicting no change. Against internal photoemission, the conduction edges of insulators other than silica lay 0.5 eV too low on silicon, on average, and 0.5 eV too high on germanium. Barriers for holes were 0.7 eV too high on average, and Al₂O₃'s and HfO₂'s on silicon 0.9 to 2.3 eV too high. Nine of the alloy channels weren't compared, SiGe among them. The channel's gap, which the barrier for electrons subtracts, is unchecked, as are the density, the permittivity and the bonds.", "properties": {}}, "caveats": ["The potential feels no long-range field, and it sets where the ions near the interface end up, and so the interface's dipole. Melting eight pairs again in r²SCAN moved their mean barriers by up to 0.7 eV, and the standard errors leave that out.", "A stack has a gap if r²SCAN gives it over 0.3 eV at its one k-point. The others are averaged in, and the mean is unsound if they are the majority.", "By our own rule, a cell is partly crystallised if its cations' strongest Bragg peak is over half a perfect crystal's. Glassy ones have 0.15 to 0.4 of it, and some lie between.", "The hybrid's gaps of these glasses can miss those of real films by about 2 eV either way. Silica's is 9.9 eV against a measured 8.9 (Afanas'ev and Stesmans, 2000)."], "this_stack": {"electron_barrier_ev": null, "hole_barrier_ev": null, "r2scan_gap_at_one_k_point_ev": 0.045}, "mean_of_all_stacks": {"electron_barrier_ev": null, "hole_barrier_ev": null, "percent_with_a_gap": 10.0}, "partly_crystallised": false, "strongest_bragg_peak_of_the_cations": 0.1, "mean_atom_of_the_channel_faces": {"bonds_to_insulator_anions": 2.0, "bonds_to_insulator_cations": 0.125, "bonds_along_the_face": 0.0, "share_with_under_four_bonds": 0.0}, "largest_force_left_ev_angstrom": 0.074, "quench_ps": 15.6, "structure_from_learned_potential": {"lattice_angstrom": [[10.88, 0.0, 0.0], [0.0, 10.88, 0.0], [0.0, 0.0, 34.903]], "sites_fractional": [["Si", 0.9794, 0.9683, 0.3894], ["Si", 0.2668, 0.2828, 0.3937], ["Si", 0.9866, 0.487, 0.395], ["Si", 0.2791, 0.7746, 0.3913], ["Si", 0.4763, 0.9881, 0.3844], ["Si", 0.7828, 0.2743, 0.3873], ["Si", 0.4749, 0.4865, 0.3928], ["Si", 0.7469, 0.7842, 0.3935], ["Si", 0.1243, 0.3822, 0.3527], ["Si", 0.3679, 0.1382, 0.3511], ["Si", 0.1257, 0.8677, 0.3514], ["Si", 0.3812, 0.6309, 0.3516], ["Si", 0.621, 0.3755, 0.3534], ["Si", 0.8876, 0.1266, 0.3504], ["Si", 0.6174, 0.8752, 0.3475], ["Si", 0.8682, 0.6317, 0.3577], ["Si", 0.0064, 0.2547, 0.3117], ["Si", 0.2467, 0.0029, 0.3129], ["Si", 0.9965, 0.7443, 0.3135], ["Si", 0.2511, 0.5045, 0.3132], ["Si", 0.5022, 0.2506, 0.312], ["Si", 0.7516, 0.0038, 0.3122], ["Si", 0.4996, 0.7481, 0.3099], ["Si", 0.7486, 0.5044, 0.3148], ["Si", 0.125, 0.125, 0.2727], ["Si", 0.375, 0.375, 0.2727], ["Si", 0.125, 0.625, 0.2727], ["Si", 0.375, 0.875, 0.2727], ["Si", 0.625, 0.125, 0.2727], ["Si", 0.875, 0.375, 0.2727], ["Si", 0.625, 0.625, 0.2727], ["Si", 0.875, 0.875, 0.2727], ["Si", 0.0, 0.0, 0.2338], ["Si", 0.25, 0.25, 0.2338], ["Si", 0.0, 0.5, 0.2338], ["Si", 0.25, 0.75, 0.2338], ["Si", 0.5, 0.0, 0.2338], ["Si", 0.75, 0.25, 0.2338], ["Si", 0.5, 0.5, 0.2338], ["Si", 0.75, 0.75, 0.2338], ["Si", 0.125, 0.375, 0.1948], ["Si", 0.375, 0.125, 0.1948], ["Si", 0.125, 0.875, 0.1948], ["Si", 0.375, 0.625, 0.1948], ["Si", 0.625, 0.375, 0.1948], ["Si", 0.875, 0.125, 0.1948], ["Si", 0.625, 0.875, 0.1948], ["Si", 0.875, 0.625, 0.1948], ["Si", 0.0, 0.25, 0.1559], ["Si", 0.25, 0.0, 0.1559], ["Si", 0.0, 0.75, 0.1559], ["Si", 0.25, 0.5, 0.1559], ["Si", 0.5, 0.25, 0.1559], ["Si", 0.75, 0.0, 0.1559], ["Si", 0.5, 0.75, 0.1559], ["Si", 0.75, 0.5, 0.1559], ["Si", 0.125, 0.125, 0.1169], ["Si", 0.375, 0.375, 0.1169], ["Si", 0.125, 0.625, 0.1169], ["Si", 0.375, 0.875, 0.1169], ["Si", 0.625, 0.125, 0.1169], ["Si", 0.875, 0.375, 0.1169], ["Si", 0.625, 0.625, 0.1169], ["Si", 0.875, 0.875, 0.1169], ["Si", 0.0006, 0.0003, 0.077], ["Si", 0.2501, 0.2503, 0.0758], ["Si", 0.0062, 0.4941, 0.0766], ["Si", 0.2499, 0.7517, 0.0772], ["Si", 0.4991, 0.9985, 0.0788], ["Si", 0.7486, 0.2501, 0.0763], ["Si", 0.5028, 0.4976, 0.0762], ["Si", 0.7499, 0.7484, 0.0773], ["Si", 0.1309, 0.3712, 0.033], ["Si", 0.3768, 0.1206, 0.0387], ["Si", 0.1252, 0.8784, 0.0369], ["Si", 0.3779, 0.6265, 0.0385], ["Si", 0.6204, 0.3697, 0.0346], ["Si", 0.8765, 0.1231, 0.0377], ["Si", 0.6214, 0.8739, 0.0396], ["Si", 0.8759, 0.62, 0.0395], ["Si", 0.9767, 0.2639, 0.9952], ["Si", 0.2686, 0.9862, 0.9976], ["Si", 0.0225, 0.7242, 0.0017], ["Si", 0.2431, 0.527, 0.996], ["Si", 0.5205, 0.2095, 0.9966], ["Si", 0.7311, 0.0111, 0.0009], ["Si", 0.4788, 0.7705, 0.9988], ["Si", 0.7727, 0.4786, 0.9987], ["O", 0.2644, 0.6397, 0.6474], ["O", 0.5355, 0.1638, 0.8617], ["N", 0.3004, 0.5168, 0.9499], ["O", 0.0468, 0.7558, 0.7562], ["Zn", 0.7391, 0.3372, 0.4678], ["O", 0.5611, 0.0478, 0.4172], ["N", 0.6403, 0.1193, 0.982], ["N", 0.1816, 0.227, 0.644], ["Zn", 0.9041, 0.7748, 0.5528], ["O", 0.5755, 0.7149, 0.5104], ["O", 0.5291, 0.006, 0.784], ["O", 0.5603, 0.878, 0.5973], ["Zn", 0.1324, 0.1303, 0.5418], ["Zn", 0.7728, 0.449, 0.8032], ["O", 0.7667, 0.2671, 0.7989], ["Zn", 0.4551, 0.3214, 0.8618], ["O", 0.1782, 0.9082, 0.497], ["Zn", 0.0356, 0.2972, 0.6214], ["O", 0.534, 0.2644, 0.7328], ["Zn", 0.185, 0.2205, 0.854], ["O", 0.6712, 0.4685, 0.7513], ["N", 0.6964, 0.5881, 0.8282], ["O", 0.3302, 0.5112, 0.4962], ["Zn", 0.2885, 0.5342, 0.8319], ["Zn", 0.9423, 0.3086, 0.5302], ["O", 0.1272, 0.6219, 0.992], ["O", 0.0406, 0.9986, 0.7081], ["Zn", 0.0688, 0.5433, 0.5806], ["N", 0.6042, 0.7413, 0.741], ["Zn", 0.5417, 0.5641, 0.8504], ["Zn", 0.1619, 0.0567, 0.6273], ["Zn", 0.4661, 0.8343, 0.7636], ["Zn", 0.9295, 0.1211, 0.7288], ["Zn", 0.3927, 0.8401, 0.926], ["O", 0.8055, 0.9778, 0.7465], ["Zn", 0.6623, 0.672, 0.7846], ["O", 0.3047, 0.2698, 0.8902], ["Zn", 0.3295, 0.937, 0.6925], ["Zn", 0.4257, 0.0497, 0.8313], ["O", 0.9638, 0.4834, 0.5369], ["O", 0.2801, 0.141, 0.8171], ["O", 0.0196, 0.0899, 0.7792], ["O", 0.9516, 0.7605, 0.8329], ["Zn", 0.5791, 0.2444, 0.6104], ["Zn", 0.9413, 0.1858, 0.9064], ["O", 0.7442, 0.2113, 0.4281], ["Zn", 0.7444, 0.0257, 0.4263], ["Zn", 0.4388, 0.4007, 0.4639], ["O", 0.9743, 0.5062, 0.7093], ["O", 0.4502, 0.9836, 0.4907], ["O", 0.6803, 0.3821, 0.5835], ["Zn", 0.9184, 0.9171, 0.8515], ["Zn", 0.2519, 0.4468, 0.7504], ["O", 0.669, 0.7629, 0.4331], ["O", 0.3951, 0.4863, 0.7198], ["Zn", 0.6306, 0.1927, 0.9304], ["O", 0.5026, 0.5879, 0.5805], ["Zn", 0.2796, 0.3903, 0.5335], ["O", 0.8358, 0.2471, 0.7039], ["O", 0.0651, 0.7239, 0.5798], ["O", 0.2484, 0.7195, 0.4338], ["N", 0.517, 0.7343, 0.9513], ["Zn", 0.1699, 0.837, 0.5482], ["O", 0.9805, 0.7488, 0.6608], ["Zn", 0.6448, 0.5997, 0.7095], ["O", 0.7865, 0.2456, 0.5139], ["Zn", 0.8238, 0.4915, 0.5776], ["O", 0.3278, 0.7878, 0.7237], ["O", 0.7403, 0.5419, 0.9571], ["O", 0.0499, 0.9845, 0.431], ["O", 0.0136, 0.2055, 0.955], ["Zn", 0.5067, 0.4193, 0.768], ["O", 0.3939, 0.6381, 0.8696], ["O", 0.2623, 0.9087, 0.6401], ["Zn", 0.984, 0.9192, 0.7574], ["O", 0.3712, 0.8933, 0.406], ["Zn", 0.2317, 0.5414, 0.4435], ["O", 0.9773, 0.7555, 0.958], ["O", 0.955, 0.4714, 0.8008], ["N", 0.707, 0.558, 0.6603], ["Zn", 0.0069, 0.407, 0.7522], ["O", 0.001, 0.2187, 0.5734], ["Zn", 0.9111, 0.9006, 0.9322], ["Zn", 0.1039, 0.1304, 0.4578], ["O", 0.9517, 0.453, 0.6186], ["Zn", 0.3208, 0.8001, 0.8554], ["Zn", 0.2244, 0.7586, 0.7686], ["O", 0.3351, 0.8394, 0.8036], ["O", 0.2805, 0.2184, 0.5312], ["O", 0.5477, 0.2864, 0.4868], ["O", 0.3707, 0.9689, 0.886], ["Zn", 0.4774, 0.0951, 0.7363], ["Zn", 0.1944, 0.1256, 0.7707], ["Zn", 0.7287, 0.429, 0.9076], ["Zn", 0.0306, 0.8574, 0.4707], ["O", 0.2267, 0.7844, 0.9052], ["O", 0.0491, 0.5247, 0.4366], ["O", 0.0062, 0.1454, 0.5003], ["Zn", 0.6735, 0.792, 0.9382], ["O", 0.2971, 0.0868, 0.7251], ["Zn", 0.689, 0.8756, 0.7172], ["O", 0.5162, 0.973, 0.6954], ["Zn", 0.3784, 0.1176, 0.9171], ["Zn", 0.3373, 0.6053, 0.5995], ["N", 0.3464, 0.4089, 0.4127], ["O", 0.8244, 0.9574, 0.5546], ["Zn", 0.7955, 0.7085, 0.6409], ["N", 0.8451, 0.9021, 0.4025], ["Zn", 0.9441, 0.0466, 0.584], ["O", 0.7858, 0.6761, 0.5828], ["Zn", 0.8827, 0.6307, 0.9318], ["Zn", 0.1361, 0.7581, 0.6327], ["Zn", 0.3444, 0.3552, 0.9382], ["O", 0.2357, 0.0354, 0.9547], ["Zn", 0.9343, 0.571, 0.4868], ["O", 0.7661, 0.2481, 0.8997], ["O", 0.2358, 0.4596, 0.5825], ["Zn", 0.618, 0.724, 0.5687], ["Zn", 0.6064, 0.9537, 0.6489], ["Zn", 0.6059, 0.8674, 0.4857], ["O", 0.4667, 0.3579, 0.6361], ["O", 0.55, 0.1454, 0.5615], ["O", 0.3702, 0.8751, 0.9871], ["Zn", 0.841, 0.0728, 0.5088], ["Zn", 0.555, 0.1212, 0.4675], ["O", 0.2225, 0.2047, 0.43], ["Zn", 0.6662, 0.0134, 0.5753], ["O", 0.1224, 0.9901, 0.5758], ["Zn", 0.4741, 0.3534, 0.6899], ["Zn", 0.2125, 0.605, 0.9089], ["Zn", 0.0003, 0.437, 0.8579], ["O", 0.6767, 0.11, 0.6278], ["O", 0.7031, 0.0107, 0.4805], ["Zn", 0.7035, 0.009, 0.7901], ["Zn", 0.3845, 0.8619, 0.6024], ["Zn", 0.1915, 0.2013, 0.6972], ["O", 0.9392, 0.7451, 0.4987], ["Zn", 0.4672, 0.5756, 0.9282], ["O", 0.8818, 0.3795, 0.4015], ["Zn", 0.3428, 0.6404, 0.6953], ["Zn", 0.6337, 0.2928, 0.5376], ["O", 0.8752, 0.3736, 0.9875], ["Zn", 0.937, 0.9226, 0.6703], ["Zn", 0.3171, 0.8952, 0.4656], ["O", 0.2065, 0.5796, 0.7831], ["O", 0.1522, 0.3038, 0.7433], ["Zn", 0.1615, 0.9477, 0.912], ["O", 0.7753, 0.9217, 0.9655], ["O", 0.0133, 0.2543, 0.858], ["O", 0.4315, 0.4324, 0.817], ["N", 0.462, 0.2358, 0.9516], ["Zn", 0.5984, 0.5027, 0.6195], ["Zn", 0.2921, 0.3408, 0.622], ["O", 0.7593, 0.8692, 0.6649], ["O", 0.5371, 0.5275, 0.4334], ["Zn", 0.7018, 0.1882, 0.8488], ["O", 0.5528, 0.4496, 0.8965], ["O", 0.7769, 0.5025, 0.4749], ["Zn", 0.4127, 0.1081, 0.5288], ["Zn", 0.4175, 0.6424, 0.5264], ["Zn", 0.008, 0.6748, 0.7095], ["Zn", 0.0336, 0.6374, 0.8029], ["Zn", 0.6548, 0.6189, 0.4651], ["Zn", 0.9221, 0.1791, 0.8149], ["O", 0.8762, 0.516, 0.8897], ["O", 0.1459, 0.5326, 0.8638], ["O", 0.8055, 0.0412, 0.8344], ["O", 0.3255, 0.7543, 0.5615], ["Zn", 0.8132, 0.1544, 0.6579], ["O", 0.9535, 0.0693, 0.6378], ["Zn", 0.8187, 0.6699, 0.8572], ["O", 0.8018, 0.7781, 0.9024], ["Zn", 0.7142, 0.2926, 0.7417], ["Zn", 0.8643, 0.4759, 0.6681], ["O", 0.9991, 1.0, 0.8961]]}, "structure_after_r2scan": {"lattice_angstrom": [[10.88, 0.0, 0.0], [0.0, 10.88, 0.0], [0.0, 0.0, 34.903]], "sites_fractional": [["Si", 0.9807, 0.9681, 0.3899], ["Si", 0.2661, 0.2859, 0.3941], ["Si", 0.9866, 0.4873, 0.3951], ["Si", 0.2809, 0.7753, 0.3915], ["Si", 0.4775, 0.989, 0.3849], ["Si", 0.7842, 0.2743, 0.3878], ["Si", 0.4796, 0.4879, 0.3928], ["Si", 0.7471, 0.7847, 0.394], ["Si", 0.1247, 0.3836, 0.3526], ["Si", 0.3677, 0.1392, 0.3521], ["Si", 0.1264, 0.8677, 0.3518], ["Si", 0.3837, 0.6317, 0.352], ["Si", 0.6227, 0.3747, 0.3536], ["Si", 0.8886, 0.1267, 0.351], ["Si", 0.6182, 0.8765, 0.3478], ["Si", 0.8683, 0.6318, 0.358], ["Si", 0.0064, 0.255, 0.3118], ["Si", 0.2478, 0.0031, 0.3132], ["Si", 0.9969, 0.7446, 0.3137], ["Si", 0.2524, 0.5053, 0.3132], ["Si", 0.502, 0.2504, 0.3123], ["Si", 0.7524, 0.0043, 0.3124], ["Si", 0.5008, 0.7496, 0.3099], ["Si", 0.7495, 0.5039, 0.3147], ["Si", 0.125, 0.125, 0.2727], ["Si", 0.375, 0.375, 0.2727], ["Si", 0.125, 0.625, 0.2727], ["Si", 0.375, 0.875, 0.2727], ["Si", 0.625, 0.125, 0.2727], ["Si", 0.875, 0.375, 0.2727], ["Si", 0.625, 0.625, 0.2727], ["Si", 0.875, 0.875, 0.2727], ["Si", 0.0, 0.0, 0.2338], ["Si", 0.25, 0.25, 0.2338], ["Si", 0.0, 0.5, 0.2338], ["Si", 0.25, 0.75, 0.2338], ["Si", 0.5, 0.0, 0.2338], ["Si", 0.75, 0.25, 0.2338], ["Si", 0.5, 0.5, 0.2338], ["Si", 0.75, 0.75, 0.2338], ["Si", 0.125, 0.375, 0.1948], ["Si", 0.375, 0.125, 0.1948], ["Si", 0.125, 0.875, 0.1948], ["Si", 0.375, 0.625, 0.1948], ["Si", 0.625, 0.375, 0.1948], ["Si", 0.875, 0.125, 0.1948], ["Si", 0.625, 0.875, 0.1948], ["Si", 0.875, 0.625, 0.1948], ["Si", 0.0, 0.25, 0.1559], ["Si", 0.25, 0.0, 0.1559], ["Si", 0.0, 0.75, 0.1559], ["Si", 0.25, 0.5, 0.1559], ["Si", 0.5, 0.25, 0.1559], ["Si", 0.75, 0.0, 0.1559], ["Si", 0.5, 0.75, 0.1559], ["Si", 0.75, 0.5, 0.1559], ["Si", 0.125, 0.125, 0.1169], ["Si", 0.375, 0.375, 0.1169], ["Si", 0.125, 0.625, 0.1169], ["Si", 0.375, 0.875, 0.1169], ["Si", 0.625, 0.125, 0.1169], ["Si", 0.875, 0.375, 0.1169], ["Si", 0.625, 0.625, 0.1169], ["Si", 0.875, 0.875, 0.1169], ["Si", 0.9989, 0.0018, 0.0772], ["Si", 0.2502, 0.25, 0.0762], ["Si", 0.0057, 0.495, 0.0769], ["Si", 0.2498, 0.7508, 0.0777], ["Si", 0.4979, 0.9984, 0.0793], ["Si", 0.7484, 0.2494, 0.0761], ["Si", 0.5037, 0.4961, 0.0764], ["Si", 0.7497, 0.7488, 0.0777], ["Si", 0.1302, 0.3711, 0.0338], ["Si", 0.3771, 0.1211, 0.0389], ["Si", 0.1239, 0.8778, 0.038], ["Si", 0.3756, 0.6228, 0.0393], ["Si", 0.6195, 0.3686, 0.0339], ["Si", 0.8737, 0.1208, 0.0368], ["Si", 0.6193, 0.8728, 0.0405], ["Si", 0.8758, 0.6221, 0.0397], ["Si", 0.9782, 0.2639, 0.9967], ["Si", 0.2693, 0.982, 0.9996], ["Si", 0.0229, 0.726, 0.0022], ["Si", 0.2394, 0.5256, 0.9968], ["Si", 0.5201, 0.2073, 0.996], ["Si", 0.7253, 0.0089, 0.0011], ["Si", 0.4769, 0.7669, 0.001], ["Si", 0.7749, 0.4783, 0.9999], ["O", 0.2725, 0.6313, 0.6485], ["O", 0.5483, 0.1641, 0.8665], ["N", 0.2947, 0.512, 0.9503], ["O", 0.0466, 0.7345, 0.7594], ["Zn", 0.7446, 0.3356, 0.4688], ["O", 0.5628, 0.0456, 0.4183], ["N", 0.6377, 0.117, 0.9802], ["N", 0.1896, 0.221, 0.6455], ["Zn", 0.9075, 0.7697, 0.5537], ["O", 0.5786, 0.7128, 0.511], ["O", 0.5303, 0.995, 0.7878], ["O", 0.5651, 0.8734, 0.5984], ["Zn", 0.1366, 0.1216, 0.5417], ["Zn", 0.7791, 0.443, 0.8042], ["O", 0.7755, 0.2601, 0.8], ["Zn", 0.459, 0.3188, 0.8663], ["O", 0.1808, 0.9032, 0.4986], ["Zn", 0.0463, 0.294, 0.6219], ["O", 0.5392, 0.2526, 0.7351], ["Zn", 0.1881, 0.2078, 0.8536], ["O", 0.676, 0.4572, 0.7528], ["N", 0.7015, 0.5799, 0.8303], ["O", 0.333, 0.5076, 0.4965], ["Zn", 0.2976, 0.5313, 0.8319], ["Zn", 0.9476, 0.3016, 0.5317], ["O", 0.1258, 0.6223, 0.9922], ["O", 0.0398, 0.9738, 0.7128], ["Zn", 0.0748, 0.5379, 0.5809], ["N", 0.6056, 0.7312, 0.7431], ["Zn", 0.5461, 0.5593, 0.8533], ["Zn", 0.1681, 0.0503, 0.6286], ["Zn", 0.4664, 0.8197, 0.7667], ["Zn", 0.9347, 0.1009, 0.7327], ["Zn", 0.3977, 0.8349, 0.9272], ["O", 0.8063, 0.9604, 0.7507], ["Zn", 0.6654, 0.6633, 0.7867], ["O", 0.3031, 0.2624, 0.8904], ["Zn", 0.3369, 0.9253, 0.6937], ["Zn", 0.4382, 0.0487, 0.8362], ["O", 0.9707, 0.4769, 0.5374], ["O", 0.2861, 0.1236, 0.8187], ["O", 0.0252, 0.0688, 0.7833], ["O", 0.958, 0.7568, 0.8352], ["Zn", 0.5908, 0.2385, 0.6113], ["Zn", 0.9411, 0.1846, 0.9092], ["O", 0.7465, 0.211, 0.429], ["Zn", 0.7468, 0.0265, 0.4266], ["Zn", 0.4413, 0.3976, 0.4635], ["O", 0.9786, 0.4908, 0.7102], ["O", 0.4515, 0.9798, 0.4914], ["O", 0.6855, 0.3778, 0.584], ["Zn", 0.923, 0.9136, 0.8525], ["Zn", 0.2572, 0.4287, 0.7511], ["O", 0.6708, 0.7627, 0.434], ["O", 0.4009, 0.4717, 0.7212], ["Zn", 0.6162, 0.1804, 0.9263], ["O", 0.5079, 0.5822, 0.5813], ["Zn", 0.2829, 0.3858, 0.5332], ["O", 0.8426, 0.2257, 0.7074], ["O", 0.0693, 0.718, 0.5813], ["O", 0.2513, 0.7204, 0.4344], ["N", 0.5134, 0.7242, 0.954], ["Zn", 0.1736, 0.8296, 0.5492], ["O", 0.9858, 0.7332, 0.6623], ["Zn", 0.6504, 0.5904, 0.7115], ["O", 0.7894, 0.2437, 0.5151], ["Zn", 0.8293, 0.486, 0.5774], ["O", 0.3333, 0.7753, 0.7243], ["O", 0.7439, 0.5428, 0.9581], ["O", 0.052, 0.9835, 0.4317], ["O", 0.0213, 0.209, 0.9562], ["Zn", 0.512, 0.4073, 0.77], ["O", 0.3949, 0.6336, 0.8708], ["O", 0.2689, 0.9011, 0.6413], ["Zn", 0.9801, 0.8961, 0.7618], ["O", 0.3724, 0.8938, 0.4062], ["Zn", 0.2355, 0.5398, 0.4417], ["O", 0.9813, 0.7603, 0.958], ["O", 0.9602, 0.4616, 0.8026], ["N", 0.7112, 0.5495, 0.6619], ["Zn", 0.0119, 0.3969, 0.7542], ["O", 0.0052, 0.2105, 0.5752], ["Zn", 0.8942, 0.8987, 0.932], ["Zn", 0.1007, 0.1336, 0.4567], ["O", 0.9577, 0.447, 0.6187], ["Zn", 0.3237, 0.8016, 0.857], ["Zn", 0.2248, 0.7413, 0.7675], ["O", 0.3325, 0.8188, 0.8039], ["O", 0.2845, 0.2135, 0.534], ["O", 0.5478, 0.2839, 0.4879], ["O", 0.3924, 0.9608, 0.887], ["Zn", 0.481, 0.0834, 0.7393], ["Zn", 0.199, 0.1014, 0.7723], ["Zn", 0.7344, 0.4247, 0.9103], ["Zn", 0.033, 0.8575, 0.4715], ["O", 0.23, 0.7829, 0.9063], ["O", 0.0509, 0.5245, 0.4366], ["O", 0.0094, 0.1416, 0.5012], ["Zn", 0.6716, 0.7752, 0.9408], ["O", 0.3013, 0.0748, 0.7263], ["Zn", 0.6869, 0.8684, 0.7189], ["O", 0.5243, 0.9653, 0.6971], ["Zn", 0.3648, 0.1074, 0.9203], ["Zn", 0.3426, 0.5988, 0.6], ["N", 0.3501, 0.411, 0.4121], ["O", 0.8305, 0.9535, 0.5558], ["Zn", 0.7982, 0.7006, 0.6418], ["N", 0.8472, 0.9008, 0.4033], ["Zn", 0.9516, 0.0381, 0.5858], ["O", 0.7896, 0.6704, 0.5837], ["Zn", 0.8907, 0.6275, 0.9331], ["Zn", 0.142, 0.749, 0.6343], ["Zn", 0.3324, 0.3477, 0.9397], ["O", 0.2317, 0.0253, 0.956], ["Zn", 0.9397, 0.568, 0.4873], ["O", 0.7695, 0.2457, 0.9016], ["O", 0.2413, 0.4526, 0.5833], ["Zn", 0.6219, 0.7185, 0.5687], ["Zn", 0.6139, 0.949, 0.6497], ["Zn", 0.6066, 0.8644, 0.4841], ["O", 0.4755, 0.3482, 0.6376], ["O", 0.5552, 0.1405, 0.5627], ["O", 0.3712, 0.8727, 0.9886], ["Zn", 0.843, 0.0704, 0.5098], ["Zn", 0.5586, 0.119, 0.4684], ["O", 0.2201, 0.2176, 0.4323], ["Zn", 0.6716, 0.0086, 0.5759], ["O", 0.1305, 0.9842, 0.5769], ["Zn", 0.4814, 0.34, 0.6914], ["Zn", 0.2166, 0.6019, 0.9077], ["Zn", 0.0059, 0.4275, 0.8598], ["O", 0.6881, 0.1036, 0.629], ["O", 0.7059, 0.0086, 0.4813], ["Zn", 0.7044, 0.998, 0.7934], ["Zn", 0.3892, 0.8565, 0.6028], ["Zn", 0.201, 0.1967, 0.6988], ["O", 0.946, 0.7418, 0.4999], ["Zn", 0.4651, 0.5655, 0.9315], ["O", 0.8833, 0.3788, 0.4028], ["Zn", 0.3512, 0.6265, 0.6966], ["Zn", 0.6353, 0.2903, 0.5381], ["O", 0.8765, 0.3733, 0.9879], ["Zn", 0.9416, 0.9061, 0.6728], ["Zn", 0.3182, 0.8912, 0.4663], ["O", 0.2146, 0.5629, 0.7829], ["O", 0.1544, 0.2883, 0.7457], ["Zn", 0.1419, 0.9261, 0.9192], ["O", 0.7664, 0.9114, 0.9673], ["O", 0.0179, 0.2465, 0.8597], ["O", 0.4398, 0.4235, 0.8195], ["N", 0.4523, 0.2303, 0.9522], ["Zn", 0.603, 0.4968, 0.6205], ["Zn", 0.3013, 0.3332, 0.6222], ["O", 0.7628, 0.859, 0.6671], ["O", 0.5426, 0.5249, 0.4338], ["Zn", 0.7123, 0.1903, 0.8499], ["O", 0.5569, 0.4462, 0.8992], ["O", 0.78, 0.5006, 0.4776], ["Zn", 0.4174, 0.1044, 0.5297], ["Zn", 0.4215, 0.638, 0.5262], ["Zn", 0.0127, 0.6603, 0.7114], ["Zn", 0.0466, 0.6247, 0.8091], ["Zn", 0.6595, 0.6164, 0.4653], ["Zn", 0.9285, 0.1691, 0.8165], ["O", 0.8847, 0.51, 0.8919], ["O", 0.1437, 0.5405, 0.8609], ["O", 0.8071, 0.0356, 0.8368], ["O", 0.3297, 0.7472, 0.5625], ["Zn", 0.8268, 0.1412, 0.6598], ["O", 0.9653, 0.0517, 0.6401], ["Zn", 0.8256, 0.6628, 0.8586], ["O", 0.7977, 0.7677, 0.904], ["Zn", 0.7203, 0.2825, 0.7427], ["Zn", 0.871, 0.4709, 0.6679], ["O", 0.9938, 0.9958, 0.8989]]}, "definitions": "The barrier for holes is the channel's valence edge less the insulator's, and that for electrons is the insulator's conduction edge less the channel's. By our own rule, the glass's valence edge passes over one filled level for every 20 anions, which in oxides usually puts it 0.2 to 0.7 eV under the highest, and with nitrogen can put it further. Its conduction edge passes over up to as many empty levels that are spread over fewer than ten atoms.", "notes_on_the_results": {"why_null": "Most of this design's stacks have no gap, so charge can cross their interfaces and pin the line-up. The mean barriers are left null, as are those of each stack with no gap."}, "run_times": ["r²SCAN and HSE06 on the channel's crystal in our DFT code (8 atoms): 26 s on 16 vCPUs (Intel Xeon).", "melt, quench and vibrations of the glass with PET-MAD, 6 runs (144 atoms): 1,784 to 2,940 s each on 4 vCPUs (AMD EPYC, Intel Xeon).", "r²SCAN relaxation of the glass in our DFT code, 6 runs (144 atoms): 286 to 1,308 s each on 16 vCPUs (AMD EPYC, Intel Xeon).", "levels of the glass in our DFT code, once with HSE06 and twice with dielectric-dependent PBE0, 6 runs (144 atoms): 701 to 1,025 s each on 16 vCPUs (AMD EPYC, Intel Xeon).", "melt and quench of the insulator on the channel with PET-MAD, 10 runs (263 atoms): 603 to 1,566 s each on 16 vCPUs (AMD EPYC, Intel Xeon).", "r²SCAN relaxation of the stack in our DFT code, 10 runs (263 atoms): 178 to 522 s each on 16 vCPUs (AMD EPYC, Intel Xeon)."]}